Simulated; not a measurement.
{"formula": "Nb6NiRu5", "space_group": "C2/m", "property": "Bader charges", "method": {"name": "r²SCAN, with Bader's analysis of the density", "program": "our DFT code", "known_error": "In our tests on over 100 crystals, our DFT code's and VASP's mean charges of an element differed by 0.01 e in the median, and by about 0.3 e at most, in perchlorates, where our DFT code's match a calculation with all the electrons."}, "notes": ["Sites are numbered by element in the order of the structure's list, and are given only where an element's atoms differ by 0.05 e or more.", "A Bader charge is not an oxidation state: in a salt it's usually smaller, and in an alloy it also counts how the atoms share the space.", "Our own script averages the atoms' charges, and gives any maximum of the density on a bond between two like atoms of a non-metal or metalloid to those atoms.", "Electrons between the atoms, as in an electride, count as an atom's unless the density has a maximum there."], "structure": {"cell": {"a": 13.604, "b": 6.112, "c": 4.547, "beta": 100.3}, "sites": [["Nb", "4g", 0, 0.2464, 0], ["Nb", "8j", 0.1598, 0.2515, 0.6996], ["Ni", "2c", 0, 0, 0.5], ["Ru", "2d", 0, 0.5, 0.5], ["Ru", "4i", 0.1705, 0, 0.2143], ["Ru", "4i", 0.3233, 0, 0.7921]], "relaxed_in": "r²SCAN", "starting_structure": "a calculated one from the Alexandria database"}, "values": {"mean_charges_e": {"Nb": 1.06, "Ni": -0.77, "Ru": -1.12}, "charges_of_unlike_sites_e": {"Nb1": 0.92, "Nb2": 1.13, "Ru1": -1.16, "Ru2": -1.13, "Ru3": -1.09}, "mean_basin_volumes_Å3": {"Nb": 13.4, "Ni": 14.0, "Ru": 18.3}}, "ground_state": {"method": "r²SCAN", "program": "our DFT code", "energy_above_hull_meV_per_atom": 67, "magnetic_order": "none"}, "run_times": {"this_property": ["Our DFT code, r²SCAN single point with Bader charges (12 atoms, 512 k-points): 36 s on 16 vCPUs (Intel Xeon)."]}}